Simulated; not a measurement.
{"formula": "SrSc3(BO3)4", "space_group": "R32", "property": "orbital make-up of the electronic states", "method": {"name": "r²SCAN, with Löwdin's projections of the states", "program": "our DFT code", "known_error": "In our tests on 61 crystals, our DFT code and VASP agreed within 0.05 eV on a centre and 1 point on a share nine times in ten, but another choice of orbitals often changes a share by 10 to 60% of itself, and typically moves a centre by 0.1 eV, or by 0.3 for an early metal's d and 0.7 for a metal's p."}, "notes": ["Our DFT code projects the states on free atoms' orbitals, made orthogonal by Löwdin's method, and our own script averages over energy, so counts and shares are approximate.", "A shell's centre is the mean energy of the middle 80% of its filled states, over all its element's atoms, and its marks are the means around their 10% and 90% points. Its count includes its share of the bonds, so a formally empty shell has one too.", "What a shell has below the lowest energy that is counted, as in the 2s bands of N, O and F, is left out, so its count can be short.", "Energies are from the Fermi level, and states are counted down to −12 eV. A shell may have gaps between its marks, so its centre is a mean and needn't be a level. Weight in a distant band can pull a mark far out, and the centre too.", "Densities of states are of both spins, and are converged to about 5%, except beside narrow peaks and in dips. Those at the Fermi level are averaged over about 0.1 eV, so beside a steep edge they take in its tail.", "The rest of the states lies in shells that aren't named, such as most elements' outer s, or in no orbital, as between the atoms. Most metals' empty p shells aren't projected on, so their neighbours' counts and shares take in part of that weight.", "The empty d shell of Sr is projected on for the shares, and not for the counts.", "The d shells of Sr and Sc are wide enough to take in part of the neighbours' states, so their weight in the filled states and at the Fermi level can be too high.", "The remaining notes are on the crystal's structure and ground state.", "Without a U, r²SCAN can turn an insulating oxide or halide with moments into a metal.", "r²SCAN can give a metal moments that are too large, or that the real one lacks, and can choose the wrong order."], "caution": "The crystal's structure or ground state is in some doubt; see the notes after the results.", "values": {"filled_shells": {"Sc 3d": {"electrons_per_atom": 1.1, "centre_eV": -3.08, "lower_mark_eV": -5.6, "upper_mark_eV": -1.0}, "B 2p": {"electrons_per_atom": 1.0, "centre_eV": -4.24, "lower_mark_eV": -5.0, "upper_mark_eV": -2.9}, "O 2p": {"electrons_per_atom": 4.9, "centre_eV": -2.59, "lower_mark_eV": -5.4, "upper_mark_eV": -0.6}}, "states_at_the_fermi_level_per_eV_per_atom": 0.33, "mean_states_per_eV_per_atom_in_ranges_from_the_fermi_level": {"−1.5 to 0 eV": 0.71, "−0.3 to 0 eV": 0.44, "0 to 0.3 eV": 0.16, "0 to 1.5 eV": 0.033}, "shares_at_the_fermi_level_percent": {"O 2p": 94, "Sc 3d": 3, "Sr 4d": 1, "B 2p": 1, "the rest": 1}, "states_at_the_fermi_level_per_eV_per_atom_of_its_element": {"Sr 4d": 0.045, "Sc 3d": 0.064, "B 2p": 0.009, "O 2p": 0.52}}, "structure": {"cell": {"a": 9.84, "c": 8.083}, "sites": [["Sr", "3a", 0, 0, 0], ["Sc", "9d", 0.5512, 0, 0], ["B", "3b", 0, 0, 0.5], ["B", "9e", 0.4467, 0, 0.5], ["O", "9e", 0.5871, 0, 0.5], ["O", "9e", 0.8603, 0, 0.5], ["O", "18f", 0.023, 0.2179, 0.1884]], "relaxed_in": "r²SCAN", "starting_structure": "a calculated one from the Alexandria database"}, "ground_state": {"method": "r²SCAN", "program": "our DFT code", "energy_above_hull_meV_per_atom": 40, "magnetic_order": "ferromagnetic", "kind_of_order_is_decided_in_this_method": false}, "notes_on_the_results": {"notes": ["Within 1.5 eV of the Fermi level the density of states, per eV and atom and averaged over about 0.1 eV, is highest (1.03) at −1.05 eV. It stays above half of that from −2.38 to −0.73 eV, which reaches beyond those 1.5 eV. Within 1.5 eV of the Fermi level it is lowest (0.000) at the upper end of that range.", "The remaining notes are on the crystal's structure and ground state.", "The magnetic order is undecided, since no order with opposed spins was tried.", "The ground state's Fermi level lies about 0.3 eV below a gap of about 4.9 eV, with 1 hole between them for every 20 atoms. A functional without exact exchange, or a high symmetry, can spread out a carrier that the real crystal traps."]}, "run_times": {"this_property": ["Our DFT code, r²SCAN single point with density of states, 2 runs (20 atoms, 6×6×6 k-mesh, 11×11×11 k-mesh for the density of states, spin-polarised): 92 s to 1.7 min each on 16 vCPUs (AMD EPYC).", "Of these, the runs added for the analysis of the shells (methods run: r²SCAN) used 27 vCPU-minutes.", "Of these, the runs added for the analysis of the Fermi level (methods run: r²SCAN) used 25 vCPU-minutes.", "A calculation may also rest on runs that weren't added for it."]}}